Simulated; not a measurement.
{"material": "amorphous Ho₀.₉Zr₀.₁O₁.₅₅ on 4H-SiC", "family": "amorphous insulators on GaN and silicon carbide", "design": {"channel": "4H-SiC", "host": "Ho", "guest": "Zr", "share": 0.1, "nitrogen": 0}, "what": "one cell of amorphous Ho₀.₉Zr₀.₁O₁.₅₅", "formula": "Ho34Zr4O59", "method": "Quenched from the melt with the learned potential PET-MAD, which also gave the vibrations, and relaxed with its cell in r²SCAN (our DFT code). The gap with vibrations is from one snapshot, so its difference from the gap at rest is noisy. A gap is at Γ. It passes over one filled level for every 20 anions, and up to as many empty ones that are spread over fewer than ten atoms. The optical permittivity is from r²SCAN in VASP.", "check_against_measurements": {"summary": "Barriers for holes were compared with 18 photoemission values from three groups, mostly of simple oxides on GaN. A change of insulator within one group's values was 0.63 eV off, against 1.03 eV for predicting no change, but among the metal oxides alone it was hardly better than predicting no change. Barriers for electrons failed the same check (1.6 eV off, no better than no change), and oxynitrides, the interface's own dipole and the other properties are unchecked.", "properties": {"barrier for holes": {"bar": "missed, with an error in a change of 0.63 eV, where 0.5 was allowed and predicting no change gives 1.03", "least_change_taken_as_resolved": "0.65 eV"}}, "failed": {"barrier for electrons": "an error in a change of 1.63 eV, against a bar of 0.50 and 1.60 for predicting no change"}}, "known_limit": "Against 12 measured cases on GaN and SiC, ten of this method's conduction edges were within about 0.8 eV, as often high as low. MgO's was about 3 eV too low, and that of an oxide of Al and Ti 1.5 eV too high. So a change in the barrier for electrons between insulators was no better than predicting none. Where our DFT code holds a lanthanide's 4f shell in the core, it uses pslibrary's PAW files with an added f projector. That projector was set by agreement with VASP, so a repeat in VASP isn't wholly independent.", "caveats": ["The learned potential treated Ho as Y. DFT has Ho with its 4f shell in the core, so the edges leave out any 4f levels.", "By our own rule, a cell is partly crystallised if its cations' strongest Bragg peak is over half a perfect crystal's. Glassy ones have 0.15 to 0.4 of it, and some lie between.", "The hybrid's gaps of these glasses can miss those of real films by about 2 eV either way. Silica's is 9.9 eV against a measured 8.9 (Afanas'ev and Stesmans, 2000), and MgO's barriers on GaN are 2.3 eV for holes and 0.1 for electrons, against a measured 1.2 and 2.8 (Supardan and colleagues, 2019)."], "quench_ps": 13.8, "partly_crystallised": true, "density_g_cm3": 7.934, "optical_permittivity_zz": 3.762, "gap_ev": {"r2scan": 4.011, "hse06": 5.002, "dielectric_dependent_pbe0": 5.876, "dielectric_dependent_pbe0_with_vibrations": 5.662}, "cations": {"Ho": {"anions_around": 5.941, "median_bond_angstrom": 2.256}, "Zr": {"anions_around": 5.75, "median_bond_angstrom": 2.092}}, "largest_force_left_ev_angstrom": 0.038, "structure_from_learned_potential": {"lattice_angstrom": [[11.4, 0.0, 0.0], [0.0, 11.4, 0.0], [0.0, 0.0, 11.4]], "sites_fractional": [["Ho", 0.506, 0.0671, 0.0608], ["O", 0.1763, 0.9584, 0.8371], ["Ho", 0.3522, 0.536, 0.5195], ["O", 0.3538, 0.9252, 0.3591], ["O", 0.901, 0.6957, 0.7836], ["O", 0.5796, 0.9139, 0.4641], ["Ho", 0.4644, 0.2918, 0.3099], ["Ho", 0.6031, 0.7884, 0.6452], ["Ho", 0.2962, 0.828, 0.7621], ["Ho", 0.518, 0.8258, 0.2994], ["Ho", 0.5091, 0.0538, 0.7826], ["Ho", 0.6472, 0.5649, 0.1551], ["Ho", 0.1157, 0.0664, 0.6714], ["O", 0.4431, 0.9373, 0.9122], ["O", 0.504, 0.3567, 0.7211], ["O", 0.8644, 0.2191, 0.9046], ["Zr", 0.3283, 0.2967, 0.7479], ["O", 0.3267, 0.4398, 0.8622], ["Ho", 0.41, 0.0259, 0.5126], ["O", 0.3252, 0.1849, 0.4089], ["O", 0.2027, 0.7044, 0.2722], ["O", 0.3174, 0.2643, 0.1682], ["O", 0.7191, 0.6997, 0.0278], ["O", 0.396, 0.1987, 0.9124], ["Ho", 0.7842, 0.8434, 0.1324], ["O", 0.9379, 0.7254, 0.246], ["Ho", 0.0067, 0.8394, 0.8539], ["Zr", 0.8428, 0.367, 0.2485], ["O", 0.6379, 0.1146, 0.9177], ["Ho", 0.4882, 0.5416, 0.8006], ["O", 0.8649, 0.9449, 0.9598], ["O", 0.8468, 0.2544, 0.3917], ["O", 0.7204, 0.432, 0.5663], ["O", 0.8526, 0.9678, 0.4449], ["O", 0.3193, 0.0186, 0.1054], ["Ho", 0.1674, 0.3104, 0.4518], ["O", 0.0009, 0.4403, 0.2441], ["O", 0.0032, 0.7169, 0.4859], ["O", 0.0401, 0.1885, 0.5385], ["Zr", 0.5992, 0.31, 0.5827], ["Ho", 0.2496, 0.0829, 0.2672], ["O", 0.1136, 0.9574, 0.3338], ["O", 0.3777, 0.6878, 0.8809], ["O", 0.1676, 0.2179, 0.7901], ["Ho", 0.9288, 0.1049, 0.0579], ["O", 0.4817, 0.4626, 0.2069], ["O", 0.2511, 0.4686, 0.347], ["Ho", 0.239, 0.0957, 0.9526], ["O", 0.6907, 0.7328, 0.2817], ["O", 0.6707, 0.9709, 0.6956], ["Ho", 0.7006, 0.2902, 0.0029], ["O", 0.562, 0.1719, 0.4675], ["O", 0.2121, 0.6535, 0.5405], ["O", 0.2685, 0.3807, 0.6058], ["O", 0.4497, 0.6509, 0.3782], ["O", 0.7423, 0.202, 0.6438], ["O", 0.0284, 0.4553, 0.4997], ["Ho", 0.8899, 0.3348, 0.571], ["O", 0.7853, 0.4473, 0.0819], ["O", 0.9254, 0.9727, 0.1934], ["O", 0.0929, 0.1979, 0.0272], ["O", 0.4674, 0.6965, 0.1411], ["Ho", 0.031, 0.6078, 0.6473], ["O", 0.5045, 0.4073, 0.4614], ["Ho", 0.5265, 0.7768, 0.9756], ["Ho", 0.2009, 0.8211, 0.4456], ["Ho", 0.4171, 0.3695, 0.0352], ["O", 0.0972, 0.7603, 0.0087], ["Ho", 0.6297, 0.5662, 0.4545], ["Ho", 0.1972, 0.6015, 0.9408], ["O", 0.2289, 0.9381, 0.5898], ["Ho", 0.8423, 0.7826, 0.4113], ["O", 0.1012, 0.2137, 0.2864], ["Ho", 0.7993, 0.0639, 0.8036], ["O", 0.623, 0.687, 0.8175], ["Ho", 0.1445, 0.3559, 0.1443], ["O", 0.9426, 0.44, 0.7346], ["O", 0.8161, 0.2206, 0.1494], ["Ho", 0.067, 0.5821, 0.3563], ["O", 0.9578, 0.9908, 0.7307], ["O", 0.0779, 0.455, 0.9805], ["O", 0.2771, 0.506, 0.095], ["O", 0.5561, 0.2411, 0.1305], ["O", 0.7243, 0.4789, 0.311], ["O", 0.3832, 0.1447, 0.669], ["Ho", 0.7051, 0.0503, 0.5179], ["O", 0.7308, 0.7004, 0.5379], ["O", 0.4976, 0.614, 0.6201], ["O", 0.4464, 0.9, 0.67], ["Ho", 0.9665, 0.093, 0.3616], ["Ho", 0.0759, 0.8289, 0.1822], ["Ho", 0.021, 0.326, 0.8657], ["O", 0.1444, 0.7004, 0.7754], ["Zr", 0.3513, 0.5899, 0.2335], ["O", 0.5995, 0.9141, 0.1306], ["O", 0.5836, 0.4577, 0.9559], ["Ho", 0.7816, 0.5975, 0.8802]]}, "structure_after_r2scan": {"lattice_angstrom": [[11.349, 0.087, 0.119], [0.087, 11.055, 0.188], [0.119, 0.188, 11.543]], "sites_fractional": [["Ho", 0.4984, 0.0744, 0.0642], ["O", 0.1731, 0.9387, 0.823], ["Ho", 0.3583, 0.5394, 0.5218], ["O", 0.358, 0.9316, 0.3629], ["O", 0.8847, 0.682, 0.7985], ["O", 0.58, 0.9066, 0.4743], ["Ho", 0.4728, 0.2906, 0.312], ["Ho", 0.6086, 0.7875, 0.6479], ["Ho", 0.2824, 0.8049, 0.7248], ["Ho", 0.5177, 0.8309, 0.3063], ["Ho", 0.516, 0.05, 0.7869], ["Ho", 0.6375, 0.5777, 0.1726], ["Ho", 0.1063, 0.0603, 0.6707], ["O", 0.4404, 0.9492, 0.9269], ["O", 0.4999, 0.3758, 0.7137], ["O", 0.8693, 0.2179, 0.9002], ["Zr", 0.3356, 0.2987, 0.7503], ["O", 0.3256, 0.439, 0.8645], ["Ho", 0.4132, 0.0277, 0.5168], ["O", 0.329, 0.1897, 0.4113], ["O", 0.2015, 0.7116, 0.2761], ["O", 0.3265, 0.2598, 0.1697], ["O", 0.6965, 0.7143, 0.0365], ["O", 0.3932, 0.1954, 0.9088], ["Ho", 0.7739, 0.8542, 0.1358], ["O", 0.9438, 0.7197, 0.2515], ["Ho", 0.9998, 0.8272, 0.8567], ["Zr", 0.8435, 0.3729, 0.2418], ["O", 0.6391, 0.116, 0.9212], ["Ho", 0.4844, 0.5473, 0.7972], ["O", 0.8636, 0.9417, 0.9642], ["O", 0.8496, 0.2572, 0.384], ["O", 0.7155, 0.4234, 0.5638], ["O", 0.8584, 0.9682, 0.449], ["O", 0.311, 0.0115, 0.1085], ["Ho", 0.1698, 0.312, 0.456], ["O", 0.0028, 0.4429, 0.2298], ["O", 0.0212, 0.7166, 0.4852], ["O", 0.0363, 0.1844, 0.5337], ["Zr", 0.5881, 0.3004, 0.5817], ["Ho", 0.2553, 0.0857, 0.2688], ["O", 0.1138, 0.9608, 0.3251], ["O", 0.3642, 0.69, 0.8748], ["O", 0.1776, 0.201, 0.7822], ["Ho", 0.9324, 0.1016, 0.0516], ["O", 0.4788, 0.4634, 0.2018], ["O", 0.2497, 0.4805, 0.3611], ["Ho", 0.2466, 0.0671, 0.9418], ["O", 0.6947, 0.7363, 0.2898], ["O", 0.6744, 0.9649, 0.7019], ["Ho", 0.7039, 0.2927, 0.0013], ["O", 0.5722, 0.1703, 0.4508], ["O", 0.2621, 0.6954, 0.5712], ["O", 0.2648, 0.3827, 0.6084], ["O", 0.4549, 0.6455, 0.3728], ["O", 0.7376, 0.1933, 0.6429], ["O", 0.0202, 0.4547, 0.4909], ["Ho", 0.8861, 0.3275, 0.5637], ["O", 0.773, 0.4647, 0.0797], ["O", 0.9202, 0.9738, 0.1964], ["O", 0.1025, 0.1802, 0.0223], ["O", 0.4617, 0.7076, 0.1468], ["Ho", 0.9964, 0.6043, 0.6568], ["O", 0.5033, 0.4082, 0.4596], ["Ho", 0.5048, 0.7753, 0.9724], ["Ho", 0.2005, 0.8259, 0.4419], ["Ho", 0.4188, 0.3727, 0.0365], ["O", 0.0938, 0.7574, 0.0115], ["Ho", 0.6363, 0.5686, 0.462], ["Ho", 0.1909, 0.5977, 0.9391], ["O", 0.2312, 0.9533, 0.5782], ["Ho", 0.853, 0.7831, 0.412], ["O", 0.108, 0.2202, 0.2892], ["Ho", 0.7974, 0.0626, 0.8062], ["O", 0.6108, 0.6933, 0.8246], ["Ho", 0.1444, 0.3453, 0.1349], ["O", 0.9508, 0.4213, 0.7209], ["O", 0.8272, 0.2284, 0.1408], ["Ho", 0.0621, 0.5793, 0.3472], ["O", 0.9508, 0.9793, 0.7318], ["O", 0.0793, 0.4413, 0.973], ["O", 0.2712, 0.5065, 0.0995], ["O", 0.5618, 0.2482, 0.1245], ["O", 0.7207, 0.4792, 0.3133], ["O", 0.4345, 0.1669, 0.6567], ["Ho", 0.7071, 0.0449, 0.5214], ["O", 0.7498, 0.6959, 0.545], ["O", 0.5079, 0.6184, 0.6158], ["O", 0.4457, 0.9026, 0.681], ["Ho", 0.9681, 0.0967, 0.3555], ["Ho", 0.0751, 0.8328, 0.1801], ["Ho", 0.031, 0.3154, 0.856], ["O", 0.1223, 0.6824, 0.774], ["Zr", 0.3463, 0.5925, 0.2356], ["O", 0.5995, 0.9346, 0.1533], ["O", 0.5864, 0.4576, 0.9415], ["Ho", 0.7568, 0.5948, 0.9083]]}, "run_times": ["r²SCAN and HSE06 on the channel's crystal in our DFT code (8 atoms): 8 s on 16 vCPUs (Intel Xeon).", "melt, quench and vibrations of the glass with PET-MAD, 6 runs (97 atoms): 1,484 to 1,736 s each on 4 vCPUs (AMD EPYC).", "r²SCAN relaxation of the glass in our DFT code, 6 runs (97 atoms): 338 to 643 s each on 16 vCPUs (AMD EPYC, Intel Xeon).", "levels of the glass in our DFT code, once with HSE06 and twice with dielectric-dependent PBE0, 6 runs (97 atoms): 226 to 425 s each on 16 vCPUs (AMD EPYC, Intel Xeon).", "melt and quench of the insulator on the channel with PET-MAD, 10 runs (272 atoms): 671 to 1,407 s each on 16 vCPUs (AMD EPYC, Intel Xeon).", "r²SCAN relaxation of the stack in our DFT code, 10 runs (368 atoms): 283 to 632 s each on 16 vCPUs (AMD EPYC, Intel Xeon)."]}